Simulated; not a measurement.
{"formula": "ZnSnAsP", "space_group": "R3m", "property": "Seebeck coefficient against doping and temperature", "of": {"carriers": "holes"}, "method": {"name": "Boltzmann equation at a constant relaxation time, on HSE06's bands with spin–orbit coupling, as our own script fitted them to its levels and r²SCAN's", "program": "The DFT code and BoltzTraP2 26.3.1", "known_error": "In our tests on 16 doped crystals with gaps under 1 eV in r²SCAN, it missed 66 measured coefficients by 20 μV/K in the median, and nine in ten by under 70."}, "notes": ["BoltzTraP2 interpolated the bands from 260 k-points that symmetry leaves distinct, and misses further points near the edges by about 1 meV.", "The undoped values hang on the gap, and the coefficient above all on the assumption that electrons and holes have the same relaxation time. At 300 and 600 K they hold only for a perfect crystal, since a real one's defects can outnumber so few carriers. At 300 K the coefficient can be tens of μV/K off, since the sums count no state over 18 kT from the Fermi level.", "Each mass is that of one parabolic band with as many holes and the same conductivity or Seebeck coefficient. Those are of the holes alone, and count the undoped crystal's own among them.", "The values without an axis are for grains of all orientations side by side.", "While one sign of carrier conducts, the coefficient depends on how the relaxation time changes with energy, and not on its length. The second set of values has scattering in proportion to the density of states, which in doped crystals missed measurements by more, nearly always falling short, and sometimes had the wrong sign.", "The highest power factor is sought among the dopings of 10¹⁷ to 10²¹ per cm³ that give the coefficient the carriers' own sign, and leave the Fermi level within 0.5 eV of the gap.", "Doping only moves the Fermi level in the static crystal's bands, which is crude at 10²¹ per cm³. Phonon drag and polarons are left out, and whether the crystal can be so doped or so heated isn't calculated."], "caution": "Some of these results are doubtful; see the notes after them.", "values": {"net_doping_per_cm3": [1e+18, 1e+19, 1e+20, 1e+21], "seebeck_coefficient_microvolt_per_K": {"300 K": [428, 250, 112, 29], "600 K": [552, 364, 186, 58], "900 K": [128, 413, 237, 87]}, "seebeck_coefficient_with_scattering_by_density_of_states_microvolt_per_K": {"300 K": [302, 136, 63, 4], "600 K": [347, 260, 116, 18], "900 K": [-327, 194, 160, 37]}, "seebeck_coefficient_by_axis_microvolt_per_K": {"a": {"300 K": [426, 249, 113, 28], "600 K": [553, 364, 186, 57], "900 K": [187, 414, 236, 84]}, "c": {"300 K": [444, 258, 110, 31], "600 K": [548, 368, 189, 66], "900 K": [-121, 403, 244, 102]}}, "conductivity_over_relaxation_time_1e18_per_ohm_m_s": {"300 K": [0.075, 0.71, 6.6, 54], "600 K": [0.067, 0.66, 6.4, 52], "900 K": [0.13, 0.63, 6.0, 50]}, "conductivity_over_relaxation_time_by_axis_1e18_per_ohm_m_s": {"a": {"300 K": [0.1, 0.94, 8.7, 70], "600 K": [0.088, 0.87, 8.4, 67], "900 K": [0.16, 0.82, 7.9, 64]}, "c": {"300 K": [0.026, 0.26, 2.5, 22], "600 K": [0.025, 0.25, 2.4, 21], "900 K": [0.078, 0.24, 2.3, 21]}}, "undoped_seebeck_coefficient_microvolt_per_K": {"300 K": -588, "600 K": -298, "900 K": -218}, "undoped_seebeck_coefficient_with_scattering_by_density_of_states_microvolt_per_K": {"300 K": -957, "600 K": -484, "900 K": -322}, "undoped_seebeck_coefficient_by_axis_microvolt_per_K": {"a": {"300 K": -509, "600 K": -247, "900 K": -166}, "c": {"300 K": -830, "600 K": -456, "900 K": -373}}, "undoped_conductivity_over_relaxation_time_1e18_per_ohm_m_s": {"300 K": 1.4e-05, "600 K": 0.011, "900 K": 0.15}, "undoped_conductivity_over_relaxation_time_by_axis_1e18_per_ohm_m_s": {"a": {"300 K": 1.6e-05, "600 K": 0.013, "900 K": 0.17}, "c": {"300 K": 1e-05, "600 K": 0.0084, "900 K": 0.11}}, "undoped_carriers_of_each_sign_per_cm3": {"300 K": 36000000000000.0, "600 K": 3.6e+16, "900 K": 6e+17}, "fermi_level_below_the_valence_band_top_eV": {"300 K": [-0.05, 0.02, 0.12, 0.38], "600 K": [-0.18, -0.06, 0.09, 0.37], "900 K": [-0.32, -0.16, 0.04, 0.36]}, "conductivity_mass_in_electron_masses": {"300 K": [0.37, 0.4, 0.42, 0.53], "600 K": [0.42, 0.43, 0.44, 0.54], "900 K": [0.45, 0.45, 0.47, 0.57]}, "seebeck_mass_in_electron_masses": {"300 K": [0.6, 0.68, 0.89, 0.96], "600 K": [0.83, 0.85, 0.92, 0.98], "900 K": [0.91, 0.92, 0.94, 1.0]}, "highest_power_factor_over_relaxation_time_1e10_W_per_m_K2_s": {"300 K": 8.4, "600 K": 25, "900 K": 43}, "doping_at_that_power_factor_per_cm3": {"300 K": 1e+20, "600 K": 2e+20, "900 K": 4e+20}, "seebeck_coefficient_at_that_power_factor_microvolt_per_K": {"300 K": 104, "600 K": 128, "900 K": 141}, "gap_of_these_bands_eV": 0.57}, "structure": {"cell": {"a": 4.062, "c": 20.121}, "sites": [["Zn", "3a", 0, 0, 0], ["Sn", "3a", 0, 0, 0.4767], ["As", "3a", 0, 0, 0.8699], ["P", "3a", 0, 0, 0.3538]], "relaxed_in": "r²SCAN", "starting_structure": "a calculated one from the Alexandria database"}, "ground_state": {"method": "r²SCAN", "program": "dft", "energy_above_hull_meV_per_atom": 39, "magnetic_order": "none"}, "notes_on_the_results": {"notes": ["The bands are r²SCAN's, corrected by a fit to HSE06's own levels at 60 k-points. Near the edges the fit misses a point that is left out of it by about 2 meV, on average.", "The bands have a gap of 0.57 eV, against a gap of 0.22 eV in r²SCAN with spin–orbit coupling.", "Within 0.3 eV of their top, the valence bands have maxima at Γ (one valley) and at Γ (one valley, 0.08 eV lower).", "The undoped crystal's own electrons and holes change the coefficient by 10 μV/K or more up to 10¹⁹ per cm³ at 900 K, and the second set's often at heavier doping and lower temperature too. Those values hang on the gap, and on giving electrons and holes the same relaxation time.", "The remaining notes are on the crystal's structure and ground state.", "In r²SCAN, a gap as narrow as this crystal's is often half the real one, or less."]}, "run_times": {"this_property": ["r²SCAN+SOC single point with band energies, 4 runs (4 atoms, 196 k-points): from 12 s (bands at 6 k-points) to 21 s (bands at 58 k-points) on 4 vCPUs (AMD EPYC), summing to 62 s.", "r²SCAN+SOC single point with band energies, 2 runs (4 atoms, 196 k-points): 13 s (bands at 106 k-points) and 14 s (bands at 105 k-points) on 16 vCPUs (AMD EPYC).", "Gaussian-process model of a hybrid's correction to the bands, 3 runs: 1 to 2 s each on 4 vCPUs (AMD EPYC), summing to 4 s.", "HSE06+SOC single point with band energies, 2 runs (4 atoms, 75 k-points, light settings): 80 s (bands at 28 k-points) and 85 s (bands at 20 k-points) on 16 vCPUs (AMD EPYC).", "BoltzTraP2, band interpolation and Boltzmann transport (4 atoms, 10 bands, 260 irreducible k-points): 21 s on 4 vCPUs (AMD EPYC).", "BoltzTraP2, band interpolation and search for valleys (4 atoms, 10 bands, 260 irreducible k-points): 21 s on 4 vCPUs (AMD EPYC).", "Together these used 58 vCPU-minutes."]}}